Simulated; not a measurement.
{"formula": "PtCu2Zn", "space_group": "P4/mmm", "property": "surface energy and work function", "of": {"face": "(1 0 0)", "terminations": ["PtCu, with CuZn at 1.85 Å beneath it as cut", "CuZn, with PtCu at 1.85 Å beneath it as cut"]}, "method": {"name": "r²SCAN on a slab", "program": "dft", "known_error": "In our r²SCAN tests, work functions were 0.2 eV too low on average and up to 0.7 (37 faces of 16 crystals), and five elements' mean surface energies within 21% of measurement; compounds' are untested."}, "notes": ["The surface stress is rough: in our test on one face of a metal, it went from 0.8 to 1.9 N/m with the mesh and the thickness.", "The cut breaks 14.3 Cu–Cu (2.61 Å), 14.3 Cu–Zn (2.64 Å), 14.3 Pt–Cu (2.64 Å) and 14.3 Pt–Zn (2.61 Å) bonds per nm², for the two new faces together.", "The slab's two sides differ, so its energy and stress are their means, and any pair of numbers is in the order of the terminations.", "The slab is bare and stoichiometric. A learned potential (PET-OMat) chose its cut and starting positions, from which r²SCAN relaxed it, with its middle held. A reconstruction may have been missed, and no other thickness was tried.", "The values leave out spin–orbit coupling."], "structure": {"cell": {"a": 3.691, "c": 3.78}, "sites": [["Pt", "1a", 0, 0, 0], ["Cu", "2e", 0, 0.5, 0.5], ["Zn", "1c", 0.5, 0.5, 0]], "relaxed_in": "r²SCAN", "starting_structure": "a calculated one from the Open Quantum Materials Database", "slab": {"atoms": 16, "thickness_A": 14.8, "surface_cell": {"a": 3.69, "b": 3.78, "gamma": 90.0}}}, "values": {"mean_surface_energy_J_per_m2": 1.86, "work_function_eV": [5.07, 4.2], "mean_tensile_surface_stress_averaged_over_directions_N_per_m": 1.7, "outer_atoms_move_out_from_slab_middle_A": [{"Pt": -0.09, "Cu": -0.02}, {"Cu": -0.09, "Zn": -0.03}]}, "ground_state": {"method": "r²SCAN", "program": "dft", "energy_above_hull_meV_per_atom": 0, "magnetic_order": "none"}, "notes_on_the_results": {"notes": ["Another cut of this face gives 1.94 J/m²."]}, "run_times": {"this_property": ["The learned potential PET-OMat, first guess at the structure, which DFT may not use (4 atoms): 9 s on 4 vCPUs (AMD EPYC).", "The learned potential PET-OMat, screening and relaxations of candidate slabs, 3 runs (at most 112 atoms): from 25 s (1 face) to 2.6 min (13 faces) on 16 vCPUs, summing to 3.5 min.", "r²SCAN relaxation in a fixed cell, 4 runs (cell with vacuum, 4 steps): from 13 s (16 atoms, 100 k-points) to 32 s (32 atoms, 49 k-points) on 16 vCPUs (AMD EPYC), summing to 84 s.", "r²SCAN single point, 4 runs: from 12 s (8 atoms, 2,178 k-points) to 1.7 min (32 atoms, 121 k-points, cell with vacuum) on 16 vCPUs, summing to 2.8 min.", "r²SCAN single point, 4 runs: from 18 s (4 atoms, 4,050 k-points) to 80 s (4 atoms, 3,751 k-points) on 4 vCPUs, summing to 2.8 min.", "Together these used 2.2 vCPU-hours.", "These runs were for 4 cuts of its faces together."]}}